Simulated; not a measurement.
{"formula": "TmCu3S3", "space_group": "R-3", "property": "relaxed structure and formation energy", "method": {"name": "r²SCAN", "program": "our DFT code", "known_error": "On compounds of trivalent lanthanides with 4f in the core in our tests, it missed measured volumes by 1.5% and five formation enthalpies by 0.1 eV per atom on average. Its competing phases and elements may have used any of our builds. Put on one zero, their energies agreed within 0.13 meV per atom in nine of ten, but about one magnetic run in fifty ended in another state."}, "notes": ["A learned potential took the relaxation's first steps, and DFT finished it. No distortion of lower symmetry was looked for, except any that an order of spins or orbitals brings, so the crystal may be unstable against one.", "The hull is built from a list of measured and predicted phases of these elements, in the same method. Most of those were relaxed by a learned potential and then loosely by DFT, which in a few left the potential's cell as it was.", "The relaxed crystal is itself among the listed phases, one from the Materials Project.", "Tm is calculated as trivalent, with its 4f electrons held in the core, so their moment and levels are left out. Its PAW file is pslibrary's, regenerated with an added f projector that was set by agreement with VASP.", "Holding 4f in the core leaves false steps in formation energy from one lanthanide to the next. The energy above the hull mostly cancels these steps. A frozen 4f shell overstates the lanthanides' contraction. In our r²SCAN tests against measured cells, insulators' volumes were typically 2% too large with Pr or Nd and 1 to 2% too small with Dy to Tm, against 0.5% too large with Y, La or Lu. Tm's empty 4f level may really lie below the conduction band, and narrow the gap.", "r²SCAN puts Cu's and Ag's filled d levels too high, so such a compound's gap is typically 0.6 to 1.1 eV too narrow, and can close."], "caution": "Some of these results are doubtful; see the notes after them.", "values": {"formation_energy_eV_per_atom": -1.016, "energy_above_hull_meV_per_atom": 0, "band_gap_eV": 1.69, "gap_is_direct": false, "least_direct_gap_eV": 1.76, "density_g_per_cm3": 6.33, "volume_Å3_per_atom": 17.08, "magnetic_order_without_4f_moments": "none", "dimensions_of_bonding": 3, "is_polar": false, "nearest_neighbours_Å": {"Cu–S": 2.3, "Tm–S": 2.7}, "neighbours": {"Tm": "6 S at 2.70 Å and 6 Cu (3 at 3.20 and 3 at 3.21 Å) [TmS₆ octahedron]", "Cu": "4 S at 2.30 to 2.40 Å, 3 Cu (2 at 2.73 and 1 at 2.77 Å) and 2 Tm at 3.20 and 3.21 Å [CuS₄ tetrahedron]", "S": "4 Cu at 2.30 to 2.40 Å and 2 Tm at 2.70 Å"}, "shortest_distances_of_other_pairs_Å": {"Tm–Tm": 3.82}, "lowest_mixture_of_other_formulas": [{"formula": "TmCuS2", "space_group": "Pnma", "share_of_atoms": 0.571, "formation_energy_eV_per_atom": -1.61, "structure_is_from": "the Materials Project"}, {"formula": "Cu3S2", "space_group": "P-42_1m", "share_of_atoms": 0.357, "formation_energy_eV_per_atom": -0.267, "structure_is_by_analogy": true}, {"formula": "Cu", "share_of_atoms": 0.071}], "energy_above_that_mixture_meV_per_atom": 0}, "measured": ["Measured on Cu3TmS3 (trigonal, P-3): density 6.34 g/cm³ (direct density measurement).", "Measured on Cu3TmS3 (trigonal, P-3): density 6.3 g/cm³ (X-ray density)."], "structure": {"cell": {"a": 6.623, "c": 18.877}, "sites": [["Tm", "6c", 0, 0, 0.1664], ["Cu", "18f", 0, 0.3379, 0.6236], ["S", "18f", 0.0006, 0.3323, 0.7507]], "relaxed_in": "r²SCAN", "before_relaxation": {"source": "a calculated one from the Materials Project", "space_group": "R-3", "cell": {"a": 6.621, "c": 18.855}, "sites": [["Tm", "6c", 0, 0, 0.1665], ["Cu", "18f", 0.0007, 0.3385, 0.6232], ["S", "18f", 0.0002, 0.3322, 0.7507]]}}, "notes_on_the_results": {"notes": ["Through its 6 S, Tm shares edges with 3 Tm and 6 Cu, and corners with 12 Cu. Through its 4 S, Cu shares edges with 2 Tm and 3 Cu, and corners with 4 Tm and 6 Cu (Cu–S–Cu 109 to 111°).", "The formation energy is relative to hcp Tm (taken without spin, though weak 5d moments would lower that metal by about 25 meV per atom in r²SCAN with 4f frozen), fcc Cu and orthorhombic S₈.", "Another structure of this formula, one built by analogy with a form of ErCu₃S₃, in space group P-31m, lies 2 meV per atom above the crystal, which counts as a tie, and has nearly the same volume.", "No moments survive from a start with parallel spins.", "The band gap is indirect, from Γ to the zone-boundary point k = (0.5, 0, 0.5). The least direct gap lies at Γ. Here k is in the reciprocal axes of the conventional cell."]}, "run_times": {"relaxation_and_ground_state": ["The learned potential PET-OMat, first guess at the structure, which DFT may not use (14 atoms): 13 s on 4 vCPUs (AMD EPYC).", "Our DFT code, r²SCAN single point, 2 runs (14 atoms): 13 s (50 k-points, spin-polarised) and 29 s (196 k-points) on 4 vCPUs.", "Our DFT code, r²SCAN relaxation (14 atoms, 50 k-points, 6 steps): 16 s on 4 vCPUs (AMD EPYC).", "Our DFT code, r²SCAN single point with band energies (14 atoms, 50 k-points, bands at 64 k-points): 9 s on 16 vCPUs (Intel Xeon).", "Our DFT code, r²SCAN single point with band energies (14 atoms, 50 k-points, bands at 25 k-points): 22 s on 4 vCPUs (Intel Xeon).", "Together these used 8.6 vCPU-minutes."]}}